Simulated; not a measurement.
{"formula": "YNiSb", "space_group": "P6_3mc", "property": "electric field gradients and quadrupole couplings", "method": {"name": "r²SCAN", "program": "our DFT code", "known_error": "In our tests on 74 crystals, 83 quadrupole couplings of various elements lay typically 10% from the measured ones, and within 25% four times in five, though small ones can be far off."}, "notes": ["The gradients are for atoms at rest. Vzz is the tensor's principal value of largest size. A coupling is the size of eQVzz/h, for the isotope's tabulated quadrupole moment Q (Stone, IAEA, INDC(NDS)-0833, 2021).", "Spin–orbit coupling is left out, which can move the gradients at and beside Sb. In our tests it moved some heavy elements' by next to nothing, and Bi's in Bi₂Se₃ by over half.", "The gradient at Ni is less sure than the known error says. In our repeats of gradients over 0.3 × 10²¹ V/m² that passed our other checks, our DFT code's and VASP's sizes differed by over a quarter at 17 of 48 sites of Ni and 12 of 44 of Ir, against 4% of all others."], "caution": "Some of these results are doubtful; see the notes after them.", "values": {"sites": {"Y": {"Vzz_1e21_V_per_m2": 0.9, "asymmetry": 0.0}, "Ni": {"Vzz_1e21_V_per_m2": -0.31, "asymmetry": 0.0, "isotope": "61Ni", "quadrupole_coupling_size_MHz": 1.23, "highest_NQR_line_MHz": 0.614}, "Sb": {"Vzz_1e21_V_per_m2": 8.3, "asymmetry": 0.0, "Vzz_axis": "along c (towards a neighbouring Ni)", "isotope": "121Sb", "quadrupole_coupling_size_MHz": 109, "highest_NQR_line_MHz": 32.7}}}, "structure": {"cell": {"a": 4.39, "c": 7.351}, "sites": [["Y", "2a", 0, 0, 0], ["Ni", "2b", "1/3", "2/3", 0.1624], ["Sb", "2b", "1/3", "2/3", 0.762]], "relaxed_in": "r²SCAN", "starting_structure": "a calculated one from the Open Quantum Materials Database"}, "ground_state": {"method": "r²SCAN", "program": "our DFT code", "energy_above_hull_meV_per_atom": 72, "magnetic_order": "none"}, "notes_on_the_results": {"notes": ["By Löwdin's projections, Sb's p orbital along the axis of Vzz holds 1.25 electrons, and the two across it 1.31 each on average. These counts move charge from anions to cations, so they compare only between sites with like neighbours, and to about 0.03 electron. In our tests an imbalance of under 0.2 electron followed the gradient poorly.", "At Y and Ni, a coarser mesh of k-points may change the gradient by up to a quarter, or by 0.04 × 10²¹ V/m² where it is small.", "The remaining notes are on the crystal's structure and ground state.", "The crystal lies 72 meV per atom above another structure of this formula, a measured one (COD 1523479) in space group F-43m."]}, "run_times": {"this_property": ["Our DFT code, r²SCAN single point with electric field gradients (6 atoms, 3,971 k-points): 17 s on 16 vCPUs (Intel Xeon).", "Our DFT code, r²SCAN single point with electric field gradients (6 atoms, 2,025 k-points): 40 s on 4 vCPUs (Intel Xeon).", "Our DFT code, r²SCAN single point (6 atoms, 847 k-points): 26 s on 4 vCPUs (Intel Xeon).", "Together these used 8.9 vCPU-minutes."]}}